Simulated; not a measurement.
{"defect": "a vacancy of O", "passivant": "S", "place": "0.7 Å into the orthorhombic Hf₀.₅Zr₀.₅O₂ from interface 1, orthorhombic Hf₀.₅Zr₀.₅O₂(100) under amorphous SiO₂", "stack": "orthorhombic Hf₀.₅Zr₀.₅O₂(100) on amorphous SiO₂", "series": ["the passivants of one O vacancy (at O137, a vacancy of O) in a stack of orthorhombic Hf₀.₅Zr₀.₅O₂(100) on amorphous SiO₂, by the passivant"], "model": "The clean cell has 261 atoms and is 11.3 × 11.3 Å in the plane. It repeats 13 Å of orthorhombic Hf₀.₅Zr₀.₅O₂ and 13 Å of amorphous SiO₂, with no vacuum. The periodic stack has 13 Å of orthorhombic Hf₀.₅Zr₀.₅O₂(100), at its own lattice, and 13 Å of amorphous SiO₂, with two abrupt interfaces and no hydrogen. The crystal's longest axis is normal to the interfaces, so it is polarised along them, and not across them. The glass was melted and quenched between the crystal's faces, with springs to keep the crystal whole, on the learned potential NEP89, and then annealed on the learned potential PET-MAD, while a restraint kept the layers from polarising along the normal. This one was chosen from 8 that r²SCAN relaxed, by their energies, gaps, built-in fields and odd coordinations. It was made with Hf, of which Zr then replaced half, in an ordered pattern. r²SCAN aged it by keeping whichever of 252 local disturbances lowered it, and relaxed its atoms and its period. It is one model of many possible local structures.", "method": "Plane-wave PAW DFT in our DFT code, with waves that fade out about a cutoff of 510 eV and end at 561, the one k-point (¼, ¼, ¼) and 0.01 eV of Gaussian smearing. The meta-GGA r²SCAN and the screened hybrid HSE06 each relaxed all the atoms, at a fixed lattice. The learned potential PET-MAD, which knows no charge, relaxed 34 starts of the bare defect and 48 with the passivant, and proposed their forms. Rough neutral single points, and then the relaxed states' orbitals, suggested which charges could be stable with the Fermi level between about -0.6 and 6.9 eV on HSE06's scale below. No charge past ±4 was tried, nor past ±2 in a cell that differs from the clean one only by an O atom or an added H. This case is an exception, as its search went on to +6. r²SCAN relaxed the likeliest forms, and any that were built by rule, with the charge +2, +1 or 0 when bare and +6, +5, +4, +3, +2, +1 or 0 with the passivant. In each charge that the bare defect or the passivated one held, it also relaxed any new form among the lowest two that another learned potential found from those forms and 32 or more distortions. For the bare and the passivated defect that search had two rounds, whose starts and forms are counted together, repeats included. The second had more and other distortions, and handed up to twice as many forms to r²SCAN. HSE06 relaxed the lowest of them, and further starts. Each charge's lowest state was then solved again with a free spin and a search for lower electronic states. A charge counts only if it stays at the defect, and its periodic images are removed by this study's own solution of Komsa and Pasquarello's model for layered dielectrics. The single points are only of the charges that HSE06 holds. So small a cell can't show a shallow level. A layer's band edges are calculated apart, in the same functional on a k-mesh, and lined up by the potential at its inner atoms. They are the bulk material's, and lack a thin layer's confinement, though a monolayer's are those of the lone sheet. A crystal's have r²SCAN's shift from spin–orbit coupling, which nothing else has, and a glass's lie in the tails of its bands. No energy has vibrations or temperature.", "known_errors": "Against 10 measured activation energies of H₂'s reaction with dangling bonds and of the H's loss, with zero-point terms, HSE06 was 0.35 eV off on average (16% of their size). That missed our marks, but beat predicting no change between like cases. The others' mean misses were: HISS 0.36 eV (17%), r²SCAN 0.39 eV (18%). At the Si and Ge of a channel, its barriers counted from H₂ in the gas were on average 0.33 eV too low (21%), and its energies to free an H atom 0.48 eV too high (18%). Some of the measured barriers count from H₂ dissolved in the oxide, which could move that first error by 0.1 eV (6%) either way. Those are all in Si, SiGe, SiC or SiO₂, and no other material's, passivant's or step's energy was checked. r²SCAN's anharmonic X–H stretches were on average 2.6% from 12 measured ones, some of them on free surfaces. That failed our check, as it did no better between like cases than predicting no change. Against 10 measured levels of dangling bonds at Si and SiC under SiO₂, HSE06 was 0.58 eV off on average (28% of the gap). That failed our check, as it did no better between like cases than predicting no change. On Si its +1/0 levels were on average 0.31 eV too low (28%), and its 0/−1 levels 0.13 eV too high (12%). On SiC those of a C adatom over a second-layer C, which may not be the measured centre, were 2.01 eV too high (62%). Against 46 measured levels of main-group defects in bulk crystals, placed in the middle of such stacks' channels, HSE06 gave a value for 43, and was 0.13 eV off on average (7% of the gap). That missed our marks, but beat predicting no change between like cases. Against 24 measured levels of transition metals placed likewise, HSE06 was 0.18 eV off on average (13% of the gap). That passed our check. Against 9 measured levels in insulators, which are less surely assigned, HSE06 gave a value for 7, and was 0.54 eV off on average (8% of the insulator's calculated gap), mostly too low. That missed our marks, but beat predicting no change between like cases. Against 36 measured valence offsets at insulators, HSE06 was 0.73 eV off on average (36% of their size), mostly too low. That missed our marks, but beat predicting no change between like cases. HSE06's isotropic hyperfine couplings were a median of 22% from 9 measured ones. That missed our marks, but beat predicting no change between like cases. A 4×4 k-mesh moved r²SCAN's formation energies of seven defects by up to 0.03 eV (about 1%) in a stack on Si that is 12 Å wide, and a Si vacancy's by 0.18 eV (about 5%) in one of 11 Å. The search for forms had one round unless the method says two, and it can miss a lower one, above all in a glass. After one round, a harder search put some charge over 0.1 eV lower in r²SCAN in 18 of 70 random defects, by 0.55 eV on average (19% of those formation energies) and up to 1.3. After two, a third round did so in 8 of 50 others, by 0.47 eV on average (23% of those formation energies) and up to 1.0. A state with fewer than two unpaired electrons had our DFT code's light search for lower electronic states, and its standard one lowered none of 180 such states. In 139 defects, VASP's r²SCAN levels on the same structures differed by 0.02 eV on average (0.8% of the first layer's HSE06 gap). In 73 cases drawn at random, a wider search from another seed found a passivated form over 0.1 eV lower in r²SCAN for 21, by up to 3.44 eV (74% of its binding energy). In 69 cases, VASP's r²SCAN binding energy on the same structures differed by 0.03 eV on average (0.5%).", "notes": ["In HSE06's charge +6 and +5 the passivated vacancy has moved or spread, by the test that the bare one has. Such a charge's energies and levels include that rearrangement.", "With the passivant: In HSE06 these atoms have left their sites in the clean stack, by up to 2.2 Å: in charge +6, S262, Hf49, O135, O199 and O205; in charge +5, S262, Hf49, O135 and O205; in charge +4, S262 and Hf49; in charge +3, O205. The energies and levels of such a charge include that rearrangement.", "With the passivant: In HSE06's charge +6 and +5 the stack has rebonded well beyond the defect, and an atom over 5 Å away has moved by over 1 Å. Its energy and levels include that rearrangement."], "conventions": "Edges, levels and orbitals count from each functional's own valence edge of orthorhombic Hf₀.₅Zr₀.₅O₂, where that layer comes nearest to the bare defect. A built-in field makes that edge vary with depth, which moves any energy that changes the charge. A binding energy is what it takes to remove the passivant, and a reaction energy is negative where passivation gives energy off. A solid element has its r²SCAN structure, a dense k-mesh, and no spin unless it's Cr, Mn, Fe, Co or Ni. An energy at an edge or at mid-gap has the Fermi level there in orthorhombic Hf₀.₅Zr₀.₅O₂, and each defect in its lowest held charge. Atoms keep their numbers in the clean stack, added ones follow those, and z runs across the layers. Each near atom is at its periodic image nearest the defect, so a bond may cross the cell's edge. An IAO charge is an atom's charge in our DFT code's intrinsic atomic orbitals.", "band_edges_eV": {"HSE06": {"orthorhombic Hf₀.₅Zr₀.₅O₂": {"valence": 0.0, "conduction": 5.57}, "amorphous SiO₂": {"valence": -0.57, "conduction": 6.9}}, "HISS": {"orthorhombic Hf₀.₅Zr₀.₅O₂": {"valence": 0.0, "conduction": 6.44}, "amorphous SiO₂": {"valence": -0.62, "conduction": 7.92}}, "TASK": {"orthorhombic Hf₀.₅Zr₀.₅O₂": {"valence": 0.0, "conduction": 5.2}, "amorphous SiO₂": {"valence": -0.57, "conduction": 7.93}}, "r²SCAN": {"orthorhombic Hf₀.₅Zr₀.₅O₂": {"valence": 0.0, "conduction": 4.45}, "amorphous SiO₂": {"valence": -0.48, "conduction": 5.88}}, "G₀W₀ from HSE06, in the bulk crystal, on HSE06's scale, with no like correction to the defect's levels": {"known_error": "G₀W₀'s edges aren't shown to be better than the hybrids'. It has no vertex terms or vibrations, its gap of Si is 1.41 eV, or 26% over the 1.12 measured at room temperature, and a start from r²SCAN made seven crystals' gaps 6 to 15% narrower.", "orthorhombic Hf₀.₅Zr₀.₅O₂": {"valence": -0.77, "conduction": 5.62}}}, "binding_energy_eV": {"against a free S atom": {"with both in charge +2": {"HSE06": 0.82, "HISS": 0.73, "r²SCAN": 0.9}, "with both in charge +1": {"HSE06": 2.23, "HISS": 2.07, "r²SCAN": 2.46}, "with both in charge 0": {"HSE06": 5.04, "HISS": 5.02, "r²SCAN": 5.23}, "at the valence edge": {"HSE06": 8.91, "HISS": 11.06, "r²SCAN": 5.72}, "at mid-gap": {"HSE06": 1.31, "HISS": 0.84, "r²SCAN": 1.99}, "at the conduction edge": {"HSE06": 5.04, "HISS": 5.02, "r²SCAN": 5.23}}}, "reaction_energy_at_mid-gap_eV": {"exchanging atoms with orthorhombic S₈": {"HSE06": 1.54, "HISS": 1.86, "r²SCAN": 0.96}, "from H₂S, giving off H₂": {"HSE06": 1.96, "HISS": 2.35, "r²SCAN": 1.24}}, "effect on the gap of orthorhombic Hf₀.₅Zr₀.₅O₂": {"bare, it has a deep level in the gap; with the passivant, it has a deep level in the gap, though the search didn't reach charge +8, which may be lower": ["HSE06", "HISS", "TASK", "r²SCAN"]}, "lowest_held_charges_as_the_Fermi_level_rises_through_that_gap": {"bare": {"HSE06": ["+2", "+1", "0"], "HISS": ["+2", "+1", "0"], "TASK": ["+2", "+1", "0"], "r²SCAN": ["+2", "+1", "0"]}, "passivated": {"HSE06": ["+6", "+2", "0"], "HISS": ["+6", "+2", "0"], "TASK": ["+6", "+2", "0"], "r²SCAN": ["+6", "+2", "0"]}}, "charge_transition_levels_eV": {"bare": {"+2/+1": {"HSE06": 4.43, "HISS": 5.05, "TASK": 3.89, "r²SCAN": 3.58}, "+1/0": {"HSE06": 4.88, "HISS": 5.59, "TASK": 4.46, "r²SCAN": 4.11}}, "passivated": {"+6/+5, which are never the lowest together in HSE06": {"HSE06": 3.05, "HISS": 3.55, "TASK": 2.77, "r²SCAN": 2.33}, "+6/+2": {"HSE06": 2.02, "HISS": 2.58, "TASK": 1.34, "r²SCAN": 1.2}, "+5/+4, which are never the lowest together in HSE06": {"HSE06": 1.47, "HISS": 2.14, "TASK": 0.43, "r²SCAN": 0.49}, "+4/+3, which are never the lowest together in HSE06": {"HSE06": 2.13, "HISS": 2.77, "TASK": 0.94, "r²SCAN": 1.27}, "+3/+2, which are never the lowest together in HSE06": {"HSE06": 1.43, "HISS": 1.87, "TASK": 1.22, "r²SCAN": 0.72}, "+2/+1, which are never the lowest together in HSE06": {"HSE06": 3.02, "HISS": 3.71, "TASK": 2.15, "r²SCAN": 2.02}, "+2/0": {"HSE06": 2.54, "HISS": 3.17, "TASK": 1.71, "r²SCAN": 1.68}, "+1/0, which are never the lowest together in HSE06": {"HSE06": 2.06, "HISS": 2.63, "TASK": 1.26, "r²SCAN": 1.34}}}, "agreement_of_the_functionals": {"spread_of_the_binding_energy_at_mid-gap": "1.15 eV, or 88% of HSE06's binding energy", "all_give_the_reaction_with_the_elements_one_sign": true}, "bare_at_mid-gap_in_HSE06": [{"charge": "+2", "net_spin_moment_mu_B": 0, "atoms": [{"atom": "Zr45", "bonds_angstrom": {"O100": 2.037, "O117": 2.05, "O101": 2.075, "O127": 2.091, "O134": 2.133, "O225": 2.175}, "iao_charge": 1.62, "iao_charge_in_the_clean_stack": 1.57}, {"atom": "Hf49", "bonds_angstrom": {"O229": 1.975, "O132": 2.061, "O126": 2.062, "O115": 2.108, "O106": 2.314, "O250": 2.392, "O205": 2.593}, "iao_charge": 1.62, "iao_charge_in_the_clean_stack": 1.63}], "distances_across_the_defect_angstrom": {"Zr45–Hf49": 3.9}, "new_bonds_angstrom": {"Hf49–O106": 2.31, "Hf49–O250": 2.39}, "largest_move_of_a_host_atom_angstrom": {"within 5 Å": 0.93, "beyond": 0.3}, "localised_orbitals": [{"eV": 5.26, "spin": "both", "filling": 0.0, "share_on_the_near_atoms": 0.4, "largest_shares": {"Zr45": 0.26, "Zr44": 0.09, "Zr34": 0.05, "Zr33": 0.05}}, {"eV": 5.28, "spin": "both", "filling": 0.0, "share_on_the_near_atoms": 0.62, "largest_shares": {"Zr45": 0.41}}], "included_correction_for_periodic_images_eV": 0.14}], "passivated_in_HSE06": [{"charge": "+6", "net_spin_moment_mu_B": 0, "atoms": [{"atom": "S262", "bonds_angstrom": {"O126": 1.501, "O196": 1.512, "O229": 1.527, "Zr45": 2.79}, "bond_angles_degrees": [100.3, 100.7, 101.2, 109.3, 118.1, 125.5], "iao_charge": 1.76}, {"atom": "Hf40", "bonds_angstrom": {"O82": 1.976, "O79": 2.003, "O103": 2.038, "O100": 2.136, "O63": 2.235, "O117": 2.31, "O55": 2.569}, "iao_charge": 1.55, "iao_charge_in_the_clean_stack": 1.53}, {"atom": "O126", "bonds_angstrom": {"S262": 1.501, "Hf49": 2.361, "Zr44": 2.682}, "bond_angles_degrees": [92.0, 123.7, 139.5], "iao_charge": -0.84, "iao_charge_in_the_clean_stack": -0.79}, {"atom": "Zr43", "bonds_angstrom": {"O128": 2.003, "O147": 2.061, "O105": 2.092, "O94": 2.117, "O115": 2.129, "O135": 2.345, "O199": 2.548}, "iao_charge": 1.59, "iao_charge_in_the_clean_stack": 1.58}, {"atom": "O196", "bonds_angstrom": {"S262": 1.512, "Hf49": 2.071}, "bond_angles_degrees": [103.8], "iao_charge": -0.8, "iao_charge_in_the_clean_stack": -0.82}, {"atom": "O205", "bonds_angstrom": {"Si187": 1.58, "Si159": 1.615}, "bond_angles_degrees": [134.1], "iao_charge": -0.88, "iao_charge_in_the_clean_stack": -0.86}, {"atom": "Hf47", "bonds_angstrom": {"O134": 2.033, "O130": 2.07, "O120": 2.07, "O190": 2.082, "O101": 2.163, "O94": 2.331, "O199": 2.469}, "iao_charge": 1.64, "iao_charge_in_the_clean_stack": 1.56}, {"atom": "O147", "bonds_angstrom": {"Si187": 1.639, "Zr43": 2.061, "Hf48": 2.1}, "bond_angles_degrees": [104.0, 106.6, 146.6], "iao_charge": -0.81, "iao_charge_in_the_clean_stack": -0.86}], "new_bonds_angstrom": {"Hf40–O55": 2.57, "Zr43–O135": 2.35, "Zr43–O199": 2.55, "Zr45–S262": 2.79, "Hf47–O94": 2.33, "Hf48–O147": 2.1, "Hf49–O106": 2.07, "Hf49–O130": 2.19, "Hf49–O196": 2.07, "Hf49–O199": 2.12, "Hf50–O92": 2.48, "O126–S262": 1.5, "Si159–O205": 1.61, "O196–S262": 1.51, "O229–S262": 1.53}, "broken_bonds_angstrom": {"Hf40–O126": 3.47, "Zr43–O196": 3.07, "Zr43–O205": 3.46, "Hf47–O147": 3.31, "Hf49–O205": 3.88, "Hf49–O229": 3.74, "Hf50–O196": 4.14, "Si159–O196": 2.62}, "largest_move_of_a_host_atom_angstrom": {"within 5 Å": 2.56, "beyond": 1.41}, "included_correction_for_periodic_images_eV": 1.02}, {"charge": "+5", "net_spin_moment_mu_B": 1, "atoms": [{"atom": "S262", "bonds_angstrom": {"O196": 1.48, "O126": 1.487, "O229": 1.538, "Zr45": 2.688}, "bond_angles_degrees": [87.1, 100.1, 109.8, 110.2, 123.6, 124.5], "iao_charge": 1.8}, {"atom": "Zr43", "bonds_angstrom": {"O105": 2.075, "O128": 2.089, "O115": 2.102, "O147": 2.105, "O94": 2.119, "O135": 2.363}, "iao_charge": 1.38, "iao_charge_in_the_clean_stack": 1.58}, {"atom": "Hf49", "bonds_angstrom": {"O196": 2.009, "O132": 2.013, "O130": 2.107, "O199": 2.122, "O115": 2.156, "O106": 2.267}, "iao_charge": 1.39, "iao_charge_in_the_clean_stack": 1.63}, {"atom": "Hf40", "bonds_angstrom": {"O82": 1.99, "O79": 2.002, "O103": 2.037, "O100": 2.134, "O63": 2.219, "O117": 2.289, "O55": 2.729}, "iao_charge": 1.56, "iao_charge_in_the_clean_stack": 1.53}, {"atom": "O126", "bonds_angstrom": {"S262": 1.487, "Zr44": 2.213}, "bond_angles_degrees": [149.8], "iao_charge": -0.84, "iao_charge_in_the_clean_stack": -0.79}, {"atom": "O196", "bonds_angstrom": {"S262": 1.48, "Hf49": 2.009}, "bond_angles_degrees": [145.6], "iao_charge": -0.79, "iao_charge_in_the_clean_stack": -0.82}, {"atom": "O205", "bonds_angstrom": {"Si187": 1.593, "Si159": 1.615}, "bond_angles_degrees": [139.5], "iao_charge": -0.9, "iao_charge_in_the_clean_stack": -0.86}, {"atom": "Hf47", "bonds_angstrom": {"O134": 1.998, "O130": 2.057, "O120": 2.06, "O190": 2.093, "O199": 2.178, "O101": 2.201, "O94": 2.533}, "iao_charge": 1.6, "iao_charge_in_the_clean_stack": 1.56}], "new_bonds_angstrom": {"Hf39–O56": 2.38, "Hf40–O55": 2.73, "Zr43–O135": 2.36, "Zr45–S262": 2.69, "Hf47–O94": 2.53, "Hf48–O147": 2.15, "Hf49–O106": 2.27, "Hf49–O130": 2.11, "Hf49–O196": 2.01, "Hf49–O199": 2.12, "Hf50–O92": 2.37, "O126–S262": 1.49, "Si159–O205": 1.62, "O196–S262": 1.48, "O229–S262": 1.54}, "broken_bonds_angstrom": {"Hf40–O126": 3.06, "Zr43–O196": 3.51, "Zr43–O205": 3.36, "Hf47–O147": 3.08, "Hf49–O126": 3.65, "Hf49–O205": 3.24, "Hf49–O229": 4.1, "Hf50–O196": 4.53, "Si159–O196": 2.99}, "largest_move_of_a_host_atom_angstrom": {"within 5 Å": 3.08, "beyond": 1.19}, "hirshfeld_spins": {"Zr43": 0.4, "Hf49": 0.3}, "hyperfine_couplings_MHz": [{"atom": "Zr43", "isotope": "Zr-91", "isotropic": -130.2, "principal_values": [-170.4, -116.9, -103.4]}, {"atom": "Hf49", "isotope": "Hf-177", "isotropic": 102.2, "principal_values": [84.7, 93.7, 128.1]}, {"atom": "O199", "isotope": "O-17", "isotropic": -5.5, "principal_values": [-18.8, 1.1, 1.3]}, {"atom": "O205", "isotope": "O-17", "isotropic": -10.8, "principal_values": [-18.2, -7.2, -7.1]}], "localised_orbitals": [{"eV": 1.91, "spin": "up", "filling": 1.0, "share_on_the_near_atoms": 0.37, "largest_shares": {"Zr43": 0.35, "Hf49": 0.24, "O199": 0.07}}, {"eV": 4.1, "spin": "down", "filling": 0.0, "share_on_the_near_atoms": 0.33, "largest_shares": {"Zr43": 0.24, "Hf49": 0.21}}], "included_correction_for_periodic_images_eV": 0.79}, {"charge": "+4", "net_spin_moment_mu_B": 0, "atoms": [{"atom": "S262", "bonds_angstrom": {"O126": 1.567, "O229": 1.607, "Hf49": 2.847, "Zr45": 2.862}, "bond_angles_degrees": [73.7, 102.1, 108.6, 112.5, 117.9, 137.7], "iao_charge": 0.91}, {"atom": "Zr34", "bonds_angstrom": {"O84": 2.037, "O73": 2.057, "O100": 2.065, "O55": 2.073, "O105": 2.132, "O70": 2.226}, "iao_charge": 1.62, "iao_charge_in_the_clean_stack": 1.6}, {"atom": "O115", "bonds_angstrom": {"Hf49": 2.001, "Zr43": 2.082, "Hf38": 2.234}, "bond_angles_degrees": [99.1, 101.5, 111.5], "iao_charge": -0.78, "iao_charge_in_the_clean_stack": -0.81}, {"atom": "Hf47", "bonds_angstrom": {"O134": 1.972, "O120": 2.047, "O190": 2.1, "O199": 2.104, "O130": 2.107, "O101": 2.159}, "iao_charge": 1.6, "iao_charge_in_the_clean_stack": 1.56}, {"atom": "O147", "bonds_angstrom": {"Si187": 1.653, "Zr43": 2.106, "Hf48": 2.243}, "bond_angles_degrees": [99.4, 101.5, 128.9], "iao_charge": -0.86, "iao_charge_in_the_clean_stack": -0.86}, {"atom": "Hf49", "bonds_angstrom": {"O132": 1.946, "O115": 2.001, "O205": 2.062, "O130": 2.089, "O199": 2.195, "O106": 2.785, "S262": 2.847}, "iao_charge": 1.49, "iao_charge_in_the_clean_stack": 1.63}, {"atom": "O126", "bonds_angstrom": {"S262": 1.567, "Zr44": 2.241, "Hf40": 2.795}, "bond_angles_degrees": [88.9, 132.3, 137.3], "iao_charge": -0.8, "iao_charge_in_the_clean_stack": -0.79}, {"atom": "O229", "bonds_angstrom": {"S262": 1.607, "Si176": 1.687}, "bond_angles_degrees": [117.6], "iao_charge": -0.8, "iao_charge_in_the_clean_stack": -0.85}], "new_bonds_angstrom": {"Zr45–S262": 2.86, "Hf48–O147": 2.24, "Hf49–O130": 2.09, "Hf49–O199": 2.2, "Hf49–S262": 2.85, "Hf50–O92": 2.7, "O126–S262": 1.57, "O229–S262": 1.61}, "broken_bonds_angstrom": {"Zr34–O115": 3.0, "Hf47–O147": 2.93, "Hf49–O126": 3.84, "Hf49–O229": 3.55}, "largest_move_of_a_host_atom_angstrom": {"within 5 Å": 2.04, "beyond": 0.94}, "localised_orbitals": [{"eV": 0.06, "spin": "both", "filling": 1.0, "share_on_the_near_atoms": 0.51, "largest_shares": {"S262": 0.23, "O230": 0.14, "O126": 0.1, "O229": 0.08}}], "included_correction_for_periodic_images_eV": 0.59}, {"charge": "+3", "net_spin_moment_mu_B": 1, "atoms": [{"atom": "S262", "bonds_angstrom": {"O135": 1.557, "Zr45": 2.521}, "bond_angles_degrees": [107.9], "iao_charge": 0.52}, {"atom": "Zr34", "bonds_angstrom": {"O100": 2.038, "O73": 2.039, "O55": 2.06, "O84": 2.062, "O105": 2.17, "O70": 2.218}, "iao_charge": 1.61, "iao_charge_in_the_clean_stack": 1.6}, {"atom": "O115", "bonds_angstrom": {"Hf49": 2.019, "Zr43": 2.044, "Hf38": 2.521}, "bond_angles_degrees": [94.9, 107.7, 144.3], "iao_charge": -0.81, "iao_charge_in_the_clean_stack": -0.81}, {"atom": "Zr43", "bonds_angstrom": {"O147": 2.006, "O94": 2.043, "O115": 2.044, "O128": 2.074, "O196": 2.114, "O105": 2.149}, "iao_charge": 1.58, "iao_charge_in_the_clean_stack": 1.58}, {"atom": "O205", "bonds_angstrom": {"Si187": 1.592, "Si159": 1.617}, "bond_angles_degrees": [138.2], "iao_charge": -0.9, "iao_charge_in_the_clean_stack": -0.86}, {"atom": "Hf46", "bonds_angstrom": {"O243": 1.953, "O117": 2.017, "O121": 2.02, "O233": 2.104, "O225": 2.124, "O103": 2.424}, "iao_charge": 1.59, "iao_charge_in_the_clean_stack": 1.56}, {"atom": "O98", "bonds_angstrom": {"Zr31": 2.074, "Hf37": 2.116, "Zr42": 2.184}, "bond_angles_degrees": [105.6, 124.4, 130.0], "iao_charge": -0.8, "iao_charge_in_the_clean_stack": -0.81}, {"atom": "Hf49", "bonds_angstrom": {"O229": 2.014, "O115": 2.019, "O126": 2.026, "O132": 2.058, "O250": 2.326, "O106": 2.327}, "iao_charge": 1.59, "iao_charge_in_the_clean_stack": 1.63}], "new_bonds_angstrom": {"Zr45–S262": 2.52, "Hf49–O106": 2.33, "Hf49–O250": 2.33, "O135–S262": 1.56, "Si159–O205": 1.62}, "broken_bonds_angstrom": {"Zr34–O115": 3.03, "Zr43–O205": 3.28, "Hf46–O98": 2.93, "Hf49–O205": 3.87, "O135–Si159": 2.97}, "largest_move_of_a_host_atom_angstrom": {"within 5 Å": 1.53, "beyond": 0.69}, "hirshfeld_spins": {"S262": 0.48, "O244": 0.14, "O135": 0.13}, "hyperfine_couplings_MHz": [{"atom": "S262", "isotope": "S-33", "isotropic": 58.1, "principal_values": [-6.0, -2.3, 182.6]}, {"atom": "O244", "isotope": "O-17", "isotropic": -45.5, "principal_values": [-100.9, -17.9, -17.8]}, {"atom": "O135", "isotope": "O-17", "isotropic": -19.5, "principal_values": [-64.0, 1.8, 3.5]}, {"atom": "O196", "isotope": "O-17", "isotropic": -15.9, "principal_values": [-30.3, -8.9, -8.6]}], "localised_orbitals": [{"eV": 0.54, "spin": "up", "filling": 1.0, "share_on_the_near_atoms": 0.94, "largest_shares": {"S262": 0.43, "O135": 0.21, "Zr45": 0.07}}, {"eV": 0.7, "spin": "up", "filling": 1.0, "share_on_the_near_atoms": 0.93, "largest_shares": {"S262": 0.43, "O244": 0.15, "O135": 0.13}}, {"eV": 0.74, "spin": "down", "filling": 1.0, "share_on_the_near_atoms": 0.94, "largest_shares": {"S262": 0.43, "O135": 0.2, "Zr45": 0.07, "O229": 0.07}}, {"eV": 2.85, "spin": "down", "filling": 0.0, "share_on_the_near_atoms": 0.93, "largest_shares": {"S262": 0.44, "O244": 0.13, "O135": 0.11, "Hf50": 0.07}}], "included_correction_for_periodic_images_eV": 0.27}, {"charge": "+2", "net_spin_moment_mu_B": 0, "atoms": [{"atom": "S262", "bonds_angstrom": {"O229": 1.668, "Hf49": 2.46, "Zr45": 2.609}, "bond_angles_degrees": [85.9, 104.1, 118.4], "iao_charge": 0.14}, {"atom": "Hf49", "bonds_angstrom": {"O126": 1.983, "O132": 2.054, "O106": 2.064, "O115": 2.094, "O250": 2.324, "S262": 2.46}, "iao_charge": 1.49, "iao_charge_in_the_clean_stack": 1.63}, {"atom": "O205", "bonds_angstrom": {"Si187": 1.583, "Zr43": 2.134}, "bond_angles_degrees": [96.7], "iao_charge": -0.9, "iao_charge_in_the_clean_stack": -0.86}, {"atom": "O229", "bonds_angstrom": {"S262": 1.668, "Si176": 1.673}, "bond_angles_degrees": [102.5], "iao_charge": -0.76, "iao_charge_in_the_clean_stack": -0.85}], "new_bonds_angstrom": {"Zr45–S262": 2.61, "Hf49–O106": 2.06, "Hf49–O250": 2.32, "Hf49–S262": 2.46, "O229–S262": 1.67}, "broken_bonds_angstrom": {"Hf49–O205": 3.23, "Hf49–O229": 2.87}, "largest_move_of_a_host_atom_angstrom": {"within 5 Å": 0.81, "beyond": 0.34}, "localised_orbitals": [{"eV": -0.21, "spin": "both", "filling": 1.0, "share_on_the_near_atoms": 0.82, "largest_shares": {"S262": 0.36, "O135": 0.15, "O229": 0.1}}, {"eV": 0.44, "spin": "both", "filling": 1.0, "share_on_the_near_atoms": 0.93, "largest_shares": {"S262": 0.5, "O229": 0.17}}, {"eV": 4.84, "spin": "both", "filling": 0.0, "share_on_the_near_atoms": 0.83, "largest_shares": {"S262": 0.27, "Zr45": 0.23, "O229": 0.12, "O100": 0.04}}], "included_correction_for_periodic_images_eV": 0.12}, {"charge": "+1", "net_spin_moment_mu_B": 1, "atoms": [{"atom": "S262", "bonds_angstrom": {"Zr45": 2.447, "Hf49": 2.455, "Hf50": 2.966}, "bond_angles_degrees": [86.9, 106.4, 143.4], "iao_charge": -0.18}, {"atom": "O229", "bonds_angstrom": {"Si176": 1.636, "Hf49": 2.165}, "bond_angles_degrees": [150.6], "iao_charge": -0.77, "iao_charge_in_the_clean_stack": -0.85}], "new_bonds_angstrom": {"Zr45–S262": 2.45, "Hf49–O106": 2.31, "Hf49–O250": 2.36, "Hf49–S262": 2.46, "Hf50–S262": 2.97}, "largest_move_of_a_host_atom_angstrom": {"within 5 Å": 0.48, "beyond": 0.2}, "hirshfeld_spins": {"S262": 0.47, "O229": 0.31}, "hyperfine_couplings_MHz": [{"atom": "S262", "isotope": "S-33", "isotropic": 58.5, "principal_values": [1.1, 2.1, 172.3]}, {"atom": "O229", "isotope": "O-17", "isotropic": -53.7, "principal_values": [-165.7, 2.0, 2.7]}, {"atom": "O127", "isotope": "O-17", "isotropic": -10.7, "principal_values": [-21.6, -5.3, -5.1]}, {"atom": "Si176", "isotope": "Si-29", "isotropic": 12.1, "principal_values": [11.4, 12.3, 12.8]}], "localised_orbitals": [{"eV": 0.3, "spin": "up", "filling": 1.0, "share_on_the_near_atoms": 0.85, "largest_shares": {"S262": 0.43, "O135": 0.14, "O196": 0.08}}, {"eV": 0.35, "spin": "down", "filling": 1.0, "share_on_the_near_atoms": 0.87, "largest_shares": {"S262": 0.41, "O229": 0.1, "O196": 0.08, "O115": 0.07}}, {"eV": 0.49, "spin": "down", "filling": 1.0, "share_on_the_near_atoms": 0.87, "largest_shares": {"S262": 0.45, "O135": 0.12, "O196": 0.07}}, {"eV": 0.91, "spin": "up", "filling": 1.0, "share_on_the_near_atoms": 0.92, "largest_shares": {"S262": 0.48, "O229": 0.22}}, {"eV": 3.26, "spin": "down", "filling": 0.0, "share_on_the_near_atoms": 0.92, "largest_shares": {"S262": 0.45, "O229": 0.27}}], "included_correction_for_periodic_images_eV": 0.02}, {"charge": "0", "net_spin_moment_mu_B": 0, "atoms": [{"atom": "S262", "bonds_angstrom": {"Zr45": 2.38, "Hf49": 2.487, "Hf50": 2.664, "Zr43": 2.987}, "bond_angles_degrees": [73.1, 78.2, 92.4, 104.3, 135.3, 150.9], "iao_charge": -0.45}], "new_bonds_angstrom": {"Zr43–S262": 2.99, "Zr45–S262": 2.38, "Hf49–O250": 2.39, "Hf49–S262": 2.49, "Hf50–S262": 2.66}, "largest_move_of_a_host_atom_angstrom": {"within 5 Å": 0.33, "beyond": 0.21}, "localised_orbitals": [{"eV": 0.55, "spin": "both", "filling": 1.0, "share_on_the_near_atoms": 0.84, "largest_shares": {"S262": 0.37, "O229": 0.1, "O135": 0.08, "O127": 0.06}}, {"eV": 0.82, "spin": "both", "filling": 1.0, "share_on_the_near_atoms": 0.85, "largest_shares": {"S262": 0.42, "O196": 0.18}}, {"eV": 1.45, "spin": "both", "filling": 1.0, "share_on_the_near_atoms": 0.93, "largest_shares": {"S262": 0.55}}], "included_correction_for_periodic_images_eV": 0.0, "near_atoms_angstrom": {"S262": [0.0, 0.0, 0.0], "Zr45": [-1.95, 0.84, -1.08], "Hf49": [1.62, 1.88, -0.1], "Hf50": [-0.67, -2.53, -0.51], "O196": [1.24, -2.3, 0.54], "Si159": [0.46, -1.85, 1.99], "O229": [0.87, 1.95, 1.76], "O115": [2.03, 0.42, -1.87], "O127": [-2.04, -1.37, -1.4], "O135": [-1.02, -2.22, 1.48], "O205": [2.75, -0.12, 0.84], "Si176": [0.03, 1.0, 2.76], "O138": [0.65, -0.51, 2.87], "Zr43": [2.49, -1.39, -0.89], "O244": [-1.56, 0.85, 2.42], "O100": [-0.73, 0.93, -2.77], "O105": [0.84, -2.0, -2.14]}}], "higher_forms_with_the_passivant": {"charge +6": {"r²SCAN": [{"eV_higher": 0.49, "net_spin_moment_mu_B": 0, "new_bonds_angstrom": {"Zr35–O121": 2.72, "Hf39–O56": 2.26, "Hf40–O55": 2.77, "Zr43–O135": 2.43, "Zr45–S262": 2.76, "Hf48–O147": 2.24, "Hf49–O130": 2.08, "Hf49–O196": 2.02, "Hf49–O199": 2.06, "Hf50–O92": 2.33, "O126–S262": 1.5, "Si159–O205": 1.69, "O196–S262": 1.47, "O229–S262": 1.56}, "broken_bonds_angstrom": {"Zr34–O115": 3.42, "Hf40–O126": 3.1, "Zr43–O196": 3.88, "Zr43–O205": 2.93, "Hf47–O147": 2.95, "Hf49–O126": 4.12, "Hf49–O229": 4.15, "Hf50–O196": 5.03, "Si159–O196": 3.09}}, {"eV_higher": 1.26, "net_spin_moment_mu_B": 0, "new_bonds_angstrom": {"Zr35–O121": 2.61, "Hf39–O56": 2.21, "Hf40–O55": 2.56, "Zr45–O126": 2.33, "Hf48–O147": 2.17, "Hf49–O130": 2.05, "Hf49–O199": 2.08, "Hf49–S262": 2.75, "Hf50–O92": 2.18, "O126–S262": 1.47, "O196–S262": 1.56, "O229–S262": 1.55}, "broken_bonds_angstrom": {"Zr34–O115": 3.3, "Hf39–O105": 3.2, "Hf40–O126": 3.84, "Zr43–O196": 3.41, "Zr44–O126": 3.43, "Hf47–O147": 3.0, "Hf49–O126": 3.79, "Hf49–O229": 3.58, "Hf50–O196": 3.39}}, {"eV_higher": 2.01, "net_spin_moment_mu_B": 0, "new_bonds_angstrom": {"Zr45–S262": 2.88, "Hf48–O147": 2.29, "Hf49–O130": 1.98, "Hf49–O199": 2.06, "O115–S262": 1.55, "O126–S262": 1.49, "O229–S262": 1.58}, "broken_bonds_angstrom": {"Zr34–O115": 4.03, "Hf38–O115": 3.54, "Hf38–O130": 2.85, "Hf40–O126": 2.97, "Zr43–O115": 2.92, "Hf49–O126": 4.11, "Hf49–O229": 3.3}}]}, "charge +4": {"r²SCAN": [{"eV_higher": 0.36, "net_spin_moment_mu_B": 0, "new_bonds_angstrom": {"Hf40–O55": 2.82, "Zr45–S262": 2.8, "Hf49–O106": 2.11, "Hf49–O130": 2.27, "Hf49–S262": 2.46, "O126–S262": 1.59, "O229–S262": 1.59}, "broken_bonds_angstrom": {"Hf40–O126": 3.23, "Hf46–O98": 2.98, "Hf49–O229": 3.32}}, {"eV_higher": 0.64, "net_spin_moment_mu_B": 2, "new_bonds_angstrom": {"Zr45–S262": 2.61, "Hf49–O106": 2.23, "Hf49–O250": 2.36, "O135–S262": 1.5, "Si159–O205": 1.61}, "broken_bonds_angstrom": {"Zr43–O205": 3.41, "Hf46–O98": 2.96, "Hf49–O205": 3.95, "O135–Si159": 3.06}}, {"eV_higher": 1.18, "net_spin_moment_mu_B": 0, "new_bonds_angstrom": {"Hf40–O55": 2.76, "Zr45–S262": 2.75, "Hf48–O147": 2.67, "Hf49–O106": 2.21, "Hf49–O130": 2.12, "Hf50–O92": 2.83, "O126–S262": 1.58, "O229–S262": 1.62}, "broken_bonds_angstrom": {"Hf40–O126": 3.29, "Hf49–O229": 3.15}}, {"eV_higher": 1.5, "net_spin_moment_mu_B": 0, "new_bonds_angstrom": {"Zr45–S262": 2.82, "Hf49–O106": 2.02, "Hf49–O250": 2.31, "Hf49–S262": 2.5, "O229–S262": 1.6}, "broken_bonds_angstrom": {"Hf49–O205": 3.26, "Hf49–O229": 3.18}}]}, "charge +3": {"r²SCAN": [{"eV_higher": 0.35, "net_spin_moment_mu_B": 1, "new_bonds_angstrom": {"Zr45–S262": 2.86, "Hf49–O106": 2.01, "Hf49–O250": 2.31, "Hf49–S262": 2.52, "O229–S262": 1.59}, "broken_bonds_angstrom": {"Hf49–O205": 3.3, "Hf49–O229": 3.23}}, {"eV_higher": 1.94, "net_spin_moment_mu_B": 1, "new_bonds_angstrom": {"Zr45–S262": 2.84, "Hf48–O147": 2.24, "Hf49–O106": 2.51, "Hf49–O130": 2.12, "Hf49–O199": 2.34, "Hf49–S262": 2.75, "Hf50–O92": 2.73, "O126–S262": 1.58, "O229–S262": 1.62}, "broken_bonds_angstrom": {"Hf47–O147": 2.89, "Hf49–O126": 3.7, "Hf49–O229": 3.54}}]}, "charge +2": {"r²SCAN": [{"eV_higher": 0.31, "net_spin_moment_mu_B": 0, "new_bonds_angstrom": {"Zr43–S262": 2.96, "Zr45–S262": 2.54, "Hf49–O106": 2.55, "Hf49–O250": 2.3, "Hf49–S262": 2.67, "O135–S262": 1.69, "Si159–O205": 1.74}, "broken_bonds_angstrom": {"Hf49–O205": 3.38}}, {"eV_higher": 0.34, "net_spin_moment_mu_B": 0, "new_bonds_angstrom": {"Zr45–S262": 2.47, "Hf49–O106": 2.57, "Hf49–O250": 2.38, "Hf49–S262": 2.77, "O135–S262": 1.65, "Si159–O205": 1.63}, "broken_bonds_angstrom": {"Zr34–O115": 2.88, "Zr43–O205": 3.49, "Hf46–O98": 2.99, "Hf49–O205": 3.89, "O135–Si159": 2.79}}]}, "charge +1": {"r²SCAN": [{"eV_higher": 0.32, "net_spin_moment_mu_B": 1, "new_bonds_angstrom": {"Zr43–S262": 3.01, "Zr45–S262": 2.49, "Hf49–O106": 2.57, "Hf49–O250": 2.31, "Hf49–S262": 2.57, "Hf50–S262": 2.65, "Si159–O205": 1.87, "Si159–S262": 2.56}, "broken_bonds_angstrom": {"Hf49–O205": 3.35}}]}}, "run_times": ["r²SCAN relaxation in our DFT code, 30 runs (260 to 261 atoms): 148 to 1,762 s each on 16 vCPUs (AMD EPYC, Intel Xeon, Intel Xeon 6975P-C).", "search of the defect's forms with the learned potential PET-MAD, 4 runs (260 to 261 atoms): 154 to 228 s each on 16 vCPUs (AMD EPYC, Intel Xeon).", "r²SCAN single point with a search for lower states in our DFT code, 9 runs (260 to 261 atoms): 239 to 1,191 s each on 16 vCPUs (AMD EPYC, AMD EPYC 9R45, Intel Xeon, Intel Xeon 6975P-C).", "r²SCAN rough single points on the proposed forms in our DFT code, 5 runs (260 to 261 atoms): 70 to 225 s each on 16 vCPUs (AMD EPYC, AMD EPYC 9R45, Intel Xeon).", "relaxations with a learned potential, and not DFT, 17 runs (260 to 261 atoms): 5 to 26 s each on one shared H100.", "HSE06 relaxation in our DFT code, 3 runs (260 to 261 atoms): 552 to 1,174 s each on 16 vCPUs (AMD EPYC, AMD EPYC 9R45, Intel Xeon).", "HSE06 single point with a search for lower states in our DFT code (261 atoms): 51 s on one H200.", "HSE06 relaxation in our DFT code (260 atoms): 2,498 s on 32 vCPUs (Intel Xeon).", "HSE06 single point with a search for lower states in our DFT code, 3 runs (260 atoms): 995 to 3,060 s each on 32 vCPUs (AMD EPYC, Intel Xeon).", "HISS single point with a search for lower states in our DFT code, 3 runs (260 atoms): 1,537 to 2,808 s each on 32 vCPUs (Intel Xeon).", "HISS single point with a search for lower states in our DFT code, 8 runs (261 atoms): 73 to 88 s each on one H100.", "TASK single point with a search for lower states in our DFT code, 4 runs (260 to 261 atoms): 261 to 1,746 s each on 16 vCPUs (AMD EPYC, AMD EPYC 9755, Intel Xeon).", "r²SCAN relaxation in our DFT code, 25 runs (261 atoms): 16 to 68 s each on one H100.", "r²SCAN single point with a search for lower states in our DFT code, 4 runs (261 atoms): 18 to 22 s each on one H100.", "HSE06 relaxation in our DFT code, 7 runs (261 atoms): 20 to 51 s each on one H100.", "HSE06 single point with a search for lower states in our DFT code, 7 runs (261 atoms): 52 to 63 s each on one H100.", "TASK single point with a search for lower states in our DFT code, 7 runs (261 atoms): 18 to 25 s each on one H100."]}